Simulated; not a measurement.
{"formula": "Rb4H2S", "space_group": "I4_1/amd", "property": "band gap", "method": {"name": "HSE06, without phonons or spin–orbit coupling, but for the values that name the coupling", "program": "dft", "known_error": "In our tests on 150 semiconductors to which it gave 1 to 4 eV, HSE06 missed the measured gap by 0.3 eV on average, and was up to about 1 eV too narrow in ionic ones."}, "notes": ["Coordinates of k are in the reciprocal axes of the conventional cell."], "values": {"band_gap_eV": 3.98, "gap_type": "direct", "valence_top_at": "zone-boundary point k = (0.5, 0, 0.5)", "conduction_bottom_at": "zone-boundary point k = (0.5, 0, 0.5)", "least_direct_gap_eV": 3.98, "band_gap_with_spin_orbit_eV": 3.98}, "structure": {"origin_choice": 2, "cell": {"a": 9.765, "c": 9.397}, "sites": [["Rb", "16h", 0, 0.0711, 0.6942], ["H", "8c", 0, 0, 0], ["S", "4b", 0, 0.25, 0.375]], "relaxed_in": "r²SCAN+rVV10", "starting_structure": "a calculated one from the Alexandria database"}, "ground_state": {"method": "r²SCAN+rVV10", "program": "dft", "energy_above_hull_meV_per_atom": 34, "band_gap_eV": 3.25, "magnetic_order": "none"}, "notes_on_the_results": {"notes": ["The valence bands are as high at Γ, to within 0.01 eV.", "Spin–orbit coupling doesn't change the gap in r²SCAN on this structure, and so is taken not to change HSE06's."]}, "run_times": {"this_property": ["HSE06 single point with band energies (14 atoms, 16 k-points, bands at 2 k-points): 10 s on 16 vCPUs (Intel Xeon).", "r²SCAN single point, 2 runs (14 atoms): 10 s (3×3×3 k-mesh) and 20 s (5×5×5 k-mesh) on 4 vCPUs (Intel Xeon).", "r²SCAN single point with band energies, 2 runs (14 atoms, 3×3×3 k-mesh, bands at 38 k-points): 3 to 11 s each on 16 vCPUs.", "r²SCAN+SOC single point with band energies (14 atoms, 3×3×3 k-mesh, with a search for the band edges over many further k-points): 4 s on 16 vCPUs (AMD EPYC).", "Together these used 9.5 vCPU-minutes.", "Of these, the runs added for a study of the band edges with spin–orbit coupling (methods run: r²SCAN, r²SCAN+SOC) used 6.8 vCPU-minutes.", "A calculation may also rest on runs that weren't added for it."]}}